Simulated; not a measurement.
{"series": "Loss of H from MH2Br2 as a radical, in the gas", "what_changes": "the central atom, M", "about": "These values are gathered from the members' own records, and the series may have further members that aren't given here. A pair of members is compared in the methods that have both. The methods disagree on it if two put it in opposite orders, each by more than any stated margin, and it's otherwise too close to tell if one is within that margin. Signs are counted likewise. A percentage is null where the mean size is within the margin. Agreement between methods doesn't show that they're right.", "quantities": [{"quantity": "the reaction's enthalpy at 298 K, in kJ/mol", "methods_and_checks": ["Single points, in Gaussian bases, on PBE0-D3(BJ) structures, with shared vibrational and spin–orbit terms. CCSD(T) is in a triple-zeta basis, with MP2's correction to quadruple zeta. A member may never have been made. The check that follows covers only the members that are marked as within it. On 36 measured main-group bond enthalpies (nearly all to H, halogens or alkyls, and none of them to Ga or In), ωB97M-V is off by a mean of 10 kJ/mol (3.1%), and passes the marks that were set beforehand."], "members": [{"member": "CH2Br2", "note": "It's within the check.", "ωB97M-V": 407.4, "PBE0-D3(BJ)": 389.9, "r²SCAN-D4": 383.8, "ωB97M(2)": 408.4, "CCSD(T)": 407.5}, {"member": "SiH2Br2", "note": "It's within the check.", "ωB97M-V": 376.9, "PBE0-D3(BJ)": 353.9, "r²SCAN-D4": 354.0, "ωB97M(2)": 377.6, "CCSD(T)": 377.3}, {"member": "GeH2Br2", "note": "It's within the check.", "ωB97M-V": 326.7, "PBE0-D3(BJ)": 314.8, "r²SCAN-D4": 314.2, "ωB97M(2)": 334.4, "CCSD(T)": 336.9}, {"member": "SnH2Br2", "note": "It's within the check.", "ωB97M-V": 295.3, "PBE0-D3(BJ)": 281.2, "r²SCAN-D4": 279.4, "ωB97M(2)": 299.2, "CCSD(T)": 299.5}], "agreement": {"margin": 4.0, "all methods": {"on_each_member's_sign": {"agree": 4, "disagree": 0}, "on_each_pair's_order": {"agree": 6, "disagree": 0}}, "PBE0-D3(BJ) against ωB97M-V": {"on_each_member's_sign": {"agree": 4, "disagree": 0}, "on_each_pair's_order": {"agree": 6, "disagree": 0}, "mean_difference": -16.6, "mean_absolute_difference_as_percent_of_the_mean_size": 4.7, "mean_absolute_difference_in_changes_between_members_as_percent_of_their_mean_size": 9.5}, "r²SCAN-D4 against ωB97M-V": {"on_each_member's_sign": {"agree": 4, "disagree": 0}, "on_each_pair's_order": {"agree": 6, "disagree": 0}, "mean_difference": -18.7, "mean_absolute_difference_as_percent_of_the_mean_size": 5.3, "mean_absolute_difference_in_changes_between_members_as_percent_of_their_mean_size": 10.4}, "ωB97M(2) against ωB97M-V": {"on_each_member's_sign": {"agree": 4, "disagree": 0}, "on_each_pair's_order": {"agree": 6, "disagree": 0}, "mean_difference": 3.33, "mean_absolute_difference_as_percent_of_the_mean_size": 0.9, "mean_absolute_difference_in_changes_between_members_as_percent_of_their_mean_size": 6.2}, "CCSD(T) against ωB97M-V": {"on_each_member's_sign": {"agree": 4, "disagree": 0}, "on_each_pair's_order": {"agree": 6, "disagree": 0}, "mean_difference": 3.73, "mean_absolute_difference_as_percent_of_the_mean_size": 1.1, "mean_absolute_difference_in_changes_between_members_as_percent_of_their_mean_size": 8.8}}}, {"quantity": "the length of the bond that breaks, in Å", "methods_and_checks": ["Relaxed in PBE0-D3(BJ), in the DFT code. On 33 measured gas-phase bond lengths, PBE0-D3(BJ) is off by a mean of 0.009 Å (0.5%), and passes the marks that were set beforehand."], "members": [{"member": "CH2Br2", "PBE0-D3(BJ)": 1.083}, {"member": "SiH2Br2", "PBE0-D3(BJ)": 1.475}, {"member": "GeH2Br2", "PBE0-D3(BJ)": 1.521}, {"member": "SnH2Br2", "PBE0-D3(BJ)": 1.699}]}]}